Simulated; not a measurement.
{"formula": "ScZrAl2", "space_group": "Pmma", "property": "electric field gradients and quadrupole couplings", "method": {"name": "r²SCAN", "program": "dft", "known_error": "In our tests on 74 crystals, none a known magnet or with a U, 83 quadrupole couplings lay typically 10% from the measured ones, but small ones can be far off, and in four salts with nearly degenerate d orbitals Fe's Mössbauer splittings were mostly 1.6 to 3 times too large."}, "notes": ["The gradients are for atoms at rest. Vzz is the tensor's principal value of largest size. A coupling is the size of eQVzz/h, for the isotope's tabulated quadrupole moment Q (Stone, IAEA, INDC(NDS)-0833, 2021).", "The gradients are those of the magnetic state, whose order, uneven filling of the orbitals or slight distortion can give a site a gradient or an asymmetry that the structure's symmetry forbids. Where it makes a site's atoms differ, the largest is given. An NQR line leaves out the hyperfine field of that order, which would split it."], "caution": "Some of these results are doubtful; see the notes after them.", "values": {"sites": {"Sc": {"Vzz_1e21_V_per_m2": 0.76, "asymmetry": 0.27, "isotope": "45Sc", "quadrupole_coupling_size_MHz": 4.06, "highest_NQR_line_MHz": 0.864}, "Zr": {"Vzz_1e21_V_per_m2": 2.91, "asymmetry": 0.67, "isotope": "91Zr", "quadrupole_coupling_size_MHz": 12.4, "highest_NQR_line_MHz": 3.47}, "Al": {"Vzz_1e21_V_per_m2": -1.94, "asymmetry": 0.49, "Vzz_axis": "along c", "isotope": "27Al", "quadrupole_coupling_size_MHz": 6.87, "highest_NQR_line_MHz": 1.98}}}, "structure": {"cell": {"a": 6.328, "b": 3.015, "c": 8.111}, "sites": [["Sc", "2e", 0.25, 0, 0.0198], ["Zr", "2e", 0.25, 0, 0.4792], ["Al", "4j", 0.0351, 0.5, 0.7491]], "relaxed_in": "r²SCAN", "starting_structure": "a calculated one from the Alexandria database"}, "ground_state": {"method": "r²SCAN", "program": "dft", "energy_above_hull_meV_per_atom": 36, "magnetic_order": "ferromagnetic", "kind_of_order_is_decided_in_this_method": false}, "notes_on_the_results": {"notes": ["By Löwdin's projections, Al's p orbital along the axis of Vzz holds 0.94 electrons, and the two across it 0.77 each on average. These counts move charge from anions to cations, so they compare only between sites with like neighbours, and to about 0.03 electron. In our tests an imbalance of under 0.2 electron followed the gradient poorly.", "At Sc and Zr, a coarser mesh of k-points may change the gradient by up to a quarter, or by 0.04 × 10²¹ V/m² where it is small.", "The remaining notes are on the crystal's structure and ground state.", "The magnetic order is undecided, since the lowest states are too close to rank with confidence. DFT often gives a metal weak moments that the real one lacks, so this one's may not be real."]}, "run_times": {"this_property": ["r²SCAN single point with electric field gradients, 2 runs (8 atoms, spin-polarised): 13 s (1,248 k-points) and 75 s (2,394 k-points) on 16 vCPUs.", "r²SCAN single point (8 atoms, 576 k-points, spin-polarised): 20 s on 16 vCPUs (Intel Xeon).", "Together these used 29 vCPU-minutes."]}}